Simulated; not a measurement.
{"formula": "Rh6In2C", "space_group": "P4/mmm", "property": "electric field gradients and quadrupole couplings", "method": {"name": "r²SCAN", "program": "dft", "known_error": "In our tests on 74 crystals, 83 quadrupole couplings of various elements lay typically 10% from the measured ones, and within 25% four times in five, though small ones can be far off."}, "notes": ["The gradients are for atoms at rest. Vzz is the tensor's principal value of largest size. A coupling is the size of eQVzz/h, for the isotope's tabulated quadrupole moment Q (Stone, IAEA, INDC(NDS)-0833, 2021). A site's number counts its element's sites in the structure's order.", "Spin–orbit coupling is left out, which can move the gradients at and beside In. In our tests it moved some heavy elements' by next to nothing, and Bi's in Bi₂Se₃ by over half."], "caution": "Some of these results are doubtful; see the notes after them.", "values": {"sites": {"Rh1": {"Vzz_1e21_V_per_m2": 2.93, "asymmetry": 0.57}, "Rh2": {"Vzz_1e21_V_per_m2": 3.25, "asymmetry": 0.29}, "Rh3": {"Vzz_1e21_V_per_m2": 2.4, "asymmetry": 0.0}, "In": {"Vzz_1e21_V_per_m2": 0.51, "asymmetry": 0.0, "Vzz_axis": "along c", "isotope": "115In", "quadrupole_coupling_size_MHz": 9.45, "highest_NQR_line_MHz": 1.57}, "C": {"Vzz_1e21_V_per_m2": 0.02}}}, "structure": {"cell": {"a": 4.057, "c": 7.817}, "sites": [["Rh", "2e", 0, 0.5, 0.5], ["Rh", "2f", 0, 0.5, 0], ["Rh", "2g", 0, 0, 0.2575], ["In", "2h", 0.5, 0.5, 0.2601], ["C", "1a", 0, 0, 0]], "relaxed_in": "r²SCAN", "starting_structure": "a calculated one, made by putting other elements into a structure from the Materials Project or the Crystallography Open Database and relaxing it with the learned potential PET-OMat"}, "ground_state": {"method": "r²SCAN", "program": "dft", "energy_above_hull_meV_per_atom": 64, "magnetic_order": "none"}, "notes_on_the_results": {"notes": ["By Löwdin's projections, In's p orbital along the axis of Vzz holds 0.70 electrons, and the two across it 0.72 each on average. These counts move charge from anions to cations, so they compare only between sites with like neighbours, and to about 0.03 electron. In our tests an imbalance of under 0.2 electron followed the gradient poorly.", "At Rh1, Rh2, Rh3 and C, a coarser mesh of k-points may change the gradient by up to a quarter, or by 0.04 × 10²¹ V/m² where it is small.", "At C the asymmetry comes out as 0.00. Only Vzz is given as a value, and it shows only that the gradient is near zero, since in a metal so small a one may be mostly the k-mesh's noise.", "The remaining notes are on the crystal's structure and ground state.", "The crystal lies 64 meV per atom above another structure of this formula, one built by analogy with a form of Rh₆In₂B, in space group Fm-3m."]}, "run_times": {"this_property": ["r²SCAN single point with electric field gradients (9 atoms, 3,072 k-points): 18 s on 16 vCPUs (AMD EPYC).", "r²SCAN single point with electric field gradients (9 atoms, 1,440 k-points): 22 s on 4 vCPUs (AMD EPYC).", "r²SCAN single point (9 atoms, 648 k-points): 15 s on 4 vCPUs (Intel Xeon).", "Together these used 7.3 vCPU-minutes."]}}